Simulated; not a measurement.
{"formula": "Ra2AcUO6", "space_group": "Fm-3m", "property": "band gap", "method": {"name": "HSE06, without phonons or spin–orbit coupling", "program": "dft", "known_error": "We have no test on such magnets, and in our tests on four magnetic dioxides of actinides HSE06 missed the measured gap by 0.3 eV on average."}, "notes": ["Whether the gap is direct is judged in the zone of the magnetic cell, which is twice as large as the crystal's primitive cell and folds its bands.", "Spin–orbit coupling, which is left out, splits a partly filled f shell, and may change this gap markedly.", "The remaining notes are on the crystal's structure and ground state.", "Nearly all the compounds of Ra from which the hull is built are copies of like elements' compounds, so a missing competing phase is likelier than usual.", "The ground state's moments on uranium are the spins alone, without the orbital moments that spin–orbit coupling brings. The real moments on uranium, and their order, may be quite different, or they may vanish.", "r²SCAN+U can choose the wrong magnetic order, or give one to a crystal that really has none."], "structure": {"cell": {"a": 9.178}, "sites": [["Ra", "8c", 0.25, 0.25, 0.25], ["Ac", "4a", 0, 0, 0], ["U", "4b", 0.5, 0.5, 0.5], ["O", "24e", 0.2655, 0, 0]], "relaxed_in": "r²SCAN+U (U = 1 eV on uranium)", "starting_structure": "a guess, made by putting other elements into another crystal's structure, with its cell estimated from like compounds, by learned potentials and a fit to DFT's volumes"}, "values": {"band_gap_eV": 3.37, "gap_type": "indirect, but nearly direct", "least_direct_gap_eV": 3.39, "band_gap_with_spin_orbit_eV": null, "sizes_of_the_largest_moments_within_atomic_spheres_μB": {"U": 0.88}}, "ground_state": {"method": "r²SCAN+U", "program": "dft", "energy_above_hull_meV_per_atom": 0, "band_gap_eV": 2.62, "band_gap_with_spin_orbit_eV": 2.49, "magnetic_order": "antiferromagnetic"}, "notes_on_the_results": {"notes": ["HSE06 with spin–orbit coupling isn't set up here for magnets. The change that the coupling makes in r²SCAN+U would leave a gap of 3.25 eV, but what it does to this partly filled shell there needn't hold in HSE06."]}, "run_times": {"this_property": ["HSE06 single point with band energies, 2 runs (20 atoms, 16 k-points, bands at 2 k-points, spin-polarised): 4.0 to 6.9 min each on 32 vCPUs (Intel Xeon).", "PBEsol+U single point, 2 runs (20 atoms, 16 k-points, spin-polarised): 24 to 27 s each on 4 vCPUs (Intel Xeon).", "PBEsol+U search for the lowest filling of the orbitals (20 atoms, 16 k-points, spin-polarised, light settings): 70 s on 4 vCPUs (Intel Xeon).", "Together these used 5.9 vCPU-hours."]}}